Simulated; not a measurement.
{"series": "Scattering at Al3Sc(100), ending in Al, with one point defect in a cell", "what_changes": "the defect", "about": "These values are gathered from the members' own records, and the series may have further members that aren't given here. A pair of members is compared in the methods that have both. The methods disagree on it if two put it in opposite orders, each by more than any stated margin, and it's otherwise too close to tell if one is within that margin. Signs are counted likewise. A percentage is null where the mean size is within the margin. Agreement between methods doesn't show that they're right.", "quantities": [{"quantity": "drift_lost", "methods_and_checks": ["Plane-wave PAW DFT in the DFT code gave the probabilities with which the face reflects each Bloch state at the Fermi level of a half-infinite crystal into each other one. Boltzmann's equation then gave what that costs a current along the face, with the crystal's own band velocities and one mean free path for all states. Nothing is fitted. Structures were relaxed in r²SCAN (with rVV10 under a sheet), in cells about 1 nm wide, but for steps and ordered layers. A learned potential first relaxed any defects and roughness, and annealed or melted any cover that was laid at random, which may have ordered. All methods share those structures. Faces and their endings were chosen by their geometry, and not by their energies. drift_lost is 0 for a face that keeps every electron's velocity along it, and 1 for a diffuse one, and it passes 1 where electrons are turned back. One minus it is the specularity that gives a thick film the same resistivity under Fuchs' boundary condition on this crystal's own Fermi surface. That isn't the one that the free-electron formula would fit, nor the share that keeps its wavevector. The added resistivity times the thickness is for one such face on a film that is much thicker than the mean free path, and doesn't depend on that path. Both are means over the current's directions in the face, unless one is named. A point defect's cross-section is the rise in drift_lost over the flat bare face's, times the area for each defect. The atoms are frozen. Left out are roughness on scales beyond the cell, any conduction by surface states or by a covering layer itself, collisions while an electron lingers at the face, and a thin film's own quantised bands. This method missed its lab check. The main method differed from 14 measured rises in resistivity of thin single-crystal films, of 6 elemental metals, by a factor of 1.8 on average (all too low), with a guessed roughness or cover and the other face diffuse. In the one magnet it was over fourfold too low. It differed from 12 measured effects of covering or roughening a face by a factor of 2.0 on average, and on differences between one metal's covers did hardly better than predicting none. Nearly all of those measurements are from one laboratory. No compound has a firm check. Earlier calculations of scattering at faces missed too. For adsorbates in eight small cells, a cutoff of 570 eV, a thicker slab and a denser self-consistent mesh each moved drift_lost by at most 1.5%, four times the summed k-points by at most 3% (but one bare face's by 7%), and a deeper and finer relaxation by at most 6%. Cells 1.5 times as wide moved it by at most 3% for four rough faces and by +13% for an oxidised one, and raised four lone adsorbates' cross-sections by 0 to 23%. A smearing of 0.2 eV can itself change a face's reflections. Quantum wave packets, in tight-binding models fitted to DFT, were run on wide unrelaxed films 4 to 10 nm thick, with a lifetime of 15 fs. Their rise over the bulk's resistivity was the following multiple of this model's for the same finite film: 1.07 to 1.4 for rough Cu(111) and Cu(100), 1.4 to 1.6 for rough Rh(111), 1.6 to 2.4 for rough Mo(100), 0.8 to 0.9 for flat Cu(111), 1.2 to 1.3 for flat Rh(111), and 1.6 to 1.9 for flat Mo(100). On flat Cu(100) they gave a rise of 2 to 4%, where this model gives under 0.5%."], "members": [{"member": "flat and bare", "r²SCAN": 0.018, "PBEsol": 0.019, "LAK": 0.018}, {"member": "one adsorbed C in the cell", "note": "It has one in each 134 Å².", "r²SCAN": 0.555, "PBEsol": 0.552, "LAK": 0.558}, {"member": "one adsorbed Cl in the cell", "note": "It has one in each 134 Å².", "r²SCAN": 0.148, "PBEsol": 0.155, "LAK": 0.15}, {"member": "one adsorbed F in the cell", "note": "It has one in each 134 Å².", "r²SCAN": 0.233, "PBEsol": 0.246, "LAK": 0.217}, {"member": "one adsorbed H in the cell", "note": "It has one in each 134 Å².", "r²SCAN": 0.115, "PBEsol": 0.114, "LAK": 0.113}, {"member": "one adsorbed N in the cell", "note": "It has one in each 134 Å².", "r²SCAN": 0.542, "PBEsol": 0.539, "LAK": 0.544}, {"member": "one adsorbed O in the cell", "note": "It has one in each 134 Å².", "r²SCAN": 0.278, "PBEsol": 0.291, "LAK": 0.276}], "agreement": {"margin": 0.02, "all methods": {"on_each_member's_sign": {"agree": 6, "disagree": 0, "too_close_to_tell": 1}, "on_each_pair's_order": {"agree": 20, "disagree": 0, "too_close_to_tell": 1}}, "PBEsol against r²SCAN": {"on_each_member's_sign": {"agree": 6, "disagree": 0, "too_close_to_tell": 1}, "on_each_pair's_order": {"agree": 20, "disagree": 0, "too_close_to_tell": 1}, "mean_difference": 0.00386, "mean_absolute_difference_as_percent_of_the_mean_size": 2.2, "mean_absolute_difference_in_changes_between_members_as_percent_of_their_mean_size": 3.4}, "LAK against r²SCAN": {"on_each_member's_sign": {"agree": 6, "disagree": 0, "too_close_to_tell": 1}, "on_each_pair's_order": {"agree": 20, "disagree": 0, "too_close_to_tell": 1}, "mean_difference": -0.00186, "mean_absolute_difference_as_percent_of_the_mean_size": 1.4, "mean_absolute_difference_in_changes_between_members_as_percent_of_their_mean_size": 2.7}}}]}